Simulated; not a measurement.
{"formula": "Cs2Mo3O9(TeO3)", "space_group": "P6_3", "property": "electric field gradients and quadrupole couplings", "method": {"name": "r²SCAN", "program": "dft", "known_error": "In our tests on 74 crystals, 83 quadrupole couplings of various elements lay typically 10% from the measured ones, and within 25% four times in five, though small ones can be far off."}, "notes": ["The gradients are for atoms at rest. Vzz is the tensor's principal value of largest size. A coupling is the size of eQVzz/h, for the isotope's tabulated quadrupole moment Q (Stone, IAEA, INDC(NDS)-0833, 2021). A site's number counts its element's sites in the structure's order.", "Spin–orbit coupling is left out, which can move the gradients at and beside Te. In our tests it moved some heavy elements' by next to nothing, and Bi's in Bi₂Se₃ by over half.", "The remaining notes are on the crystal's structure and ground state.", "In a wide-gap oxide of Ti, V, Nb, Ta, Mo or W, the gap in r²SCAN is typically 0 to 15% below the measured edge of absorption, by our tests."], "caution": "Some of these results are doubtful; see the notes after them.", "values": {"sites": {"Cs1": {"Vzz_1e21_V_per_m2": -2.25, "asymmetry": 0.0, "isotope": "133Cs", "quadrupole_coupling_size_MHz": 0.187, "highest_NQR_line_MHz": 0.04}, "Cs2": {"Vzz_1e21_V_per_m2": 1.58, "asymmetry": 0.0, "isotope": "133Cs", "quadrupole_coupling_size_MHz": 0.131, "highest_NQR_line_MHz": 0.028}, "Mo": {"Vzz_1e21_V_per_m2": 9.02, "asymmetry": 0.84, "isotope": "95Mo", "quadrupole_coupling_size_MHz": 4.8, "highest_NQR_line_MHz": 1.3}, "Te": {"Vzz_1e21_V_per_m2": -48.4, "asymmetry": 0.0}, "O1": {"Vzz_1e21_V_per_m2": -3.23, "asymmetry": 0.95, "Vzz_axis": "at 71° to its shortest bond (to Mo)", "isotope": "17O", "quadrupole_coupling_size_MHz": 2.0, "highest_NQR_line_MHz": 0.533}, "O2": {"Vzz_1e21_V_per_m2": 10.8, "asymmetry": 0.26, "Vzz_axis": "towards a neighbouring Te", "isotope": "17O", "quadrupole_coupling_size_MHz": 6.65, "highest_NQR_line_MHz": 1.97}, "O3": {"Vzz_1e21_V_per_m2": -3.67, "asymmetry": 0.32, "Vzz_axis": "at 87° to its shortest bond (to Mo)", "isotope": "17O", "quadrupole_coupling_size_MHz": 2.27, "highest_NQR_line_MHz": 0.669}, "O4": {"Vzz_1e21_V_per_m2": -2.73, "asymmetry": 0.85, "Vzz_axis": "at 32° to its shortest bond (to Mo)", "isotope": "17O", "quadrupole_coupling_size_MHz": 1.69, "highest_NQR_line_MHz": 0.457}}}, "structure": {"cell": {"a": 7.426, "c": 12.295}, "sites": [["Cs", "2b", "1/3", "2/3", 0], ["Cs", "2b", "1/3", "2/3", 0.3637], ["Mo", "6c", 0.1349, 0.3388, 0.6636], ["Te", "2a", 0, 0, 0.4276], ["O", "6c", 0.0894, 0.5452, 0.6251], ["O", "6c", 0.1159, 0.8579, 0.4999], ["O", "6c", 0.1236, 0.8737, 0.1749], ["O", "6c", 0.1853, 0.796, 0.7991]], "relaxed_in": "r²SCAN", "starting_structure": "a measured one from the Crystallography Open Database"}, "ground_state": {"method": "r²SCAN", "program": "dft", "energy_above_hull_meV_per_atom": 0, "magnetic_order": "none"}, "notes_on_the_results": {"notes": ["By Löwdin's projections, O1's p orbital along the axis of Vzz holds 1.66 electrons, and the two across it 1.58 each on average; O2's p orbital along the axis of Vzz holds 1.47 electrons, and the two across it 1.77 each on average; O3's p orbital along the axis of Vzz holds 1.66 electrons, and the two across it 1.57 each on average. These counts move charge from anions to cations, so they compare only between sites with like neighbours, and to about 0.03 electron. In our tests such counts followed large changes of a gradient, but not always those of about 10%.", "Where the asymmetry is near 1, Vzz's sign and axis say little."]}, "run_times": {"this_property": ["r²SCAN single point with electric field gradients (36 atoms, 75 k-points): 16 s on 16 vCPUs (AMD EPYC).", "r²SCAN single point (36 atoms, 75 k-points): 22 s on 16 vCPUs (AMD EPYC).", "Together these used 10 vCPU-minutes."]}}